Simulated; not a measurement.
{"formula": "Sr2HfTiO6", "space_group": "Fm-3m", "property": "refractive index and optical absorption", "method": {"name": "r²SCAN by independent particles, moved to HSE06's gap, without excitons, local fields, phonons or spin–orbit coupling", "program": "dft", "known_error": "In our tests on 54 crystals with direct gaps over 1.2 eV, it missed the refractive index measured below the gap by 3% on average, while Abbe numbers were about a quarter too high, and absorption near the edge was often only half the measured."}, "notes": ["The onsets share the error of HSE06's gap. In our tests on 35 oxides of early transition metals to which it gave over 4 eV, HSE06's gap was always wider than the measured one, mostly an edge of absorption, by 1.0 eV on average.", "The remaining notes are on the crystal's structure and ground state.", "In a wide-gap oxide of Ti, V, Nb, Ta, Mo or W, the gap in r²SCAN is typically 0 to 15% below the measured edge of absorption, by our tests."], "structure": {"cell": {"a": 8.02}, "sites": [["Sr", "8c", 0.25, 0.25, 0.25], ["Hf", "4a", 0, 0, 0], ["Ti", "4b", 0.5, 0.5, 0.5], ["O", "24e", 0.2565, 0, 0]], "relaxed_in": "r²SCAN", "starting_structure": "a calculated one from the Alexandria database"}, "values": {"refractive_index_at_long_wavelengths": 2.07, "electronic_permittivity": 4.29, "refractive_index_at_589_nm": 2.12, "abbe_number": 28, "onset_of_direct_absorption_at_1_per_μm_eV": 4.44, "onset_above_band_gap_eV": 0.32, "onset_of_direct_absorption_at_10_per_μm_eV": 4.75, "direct_absorption_at_589_nm_per_μm": 0, "efficiency_of_an_ideal_solar_cell_0.5_μm_thick_by_direct_absorption_percent": 0.0}, "ground_state": {"method": "r²SCAN", "program": "dft", "energy_above_hull_meV_per_atom": 23, "magnetic_order": "none"}, "notes_on_the_results": {"notes": ["Every transition is moved up by 1.11 eV, which makes the least direct gap 4.11 eV, as in HSE06. That is also its band gap.", "The transition across r²SCAN's least direct gap, at Γ, is forbidden or nearly so: its Kane energy 2|p|²/m is under 0.01 eV. The first transition at that point whose mean Kane energy is 1 eV or more lies 0.31 eV higher.", "Direct absorption that is under 1 per μm, but can still matter in a thick piece, begins at the least direct gap of 4.11 eV.", "Up to 11 eV, the mean ε₂, smoothed, has peaks of 5.9 at 5.8 eV, 8.2 at 8.5 eV and 5.5 at 9.8 eV."]}, "run_times": {"this_property": ["HSE06 single point (10 atoms, 4×4×4 k-mesh): 10 s on 16 vCPUs (AMD EPYC).", "r²SCAN single point with independent-particle optics, 2 runs (10 atoms, 5×5×5 k-mesh): 7 s (1 k-point for the optics, 36 empty bands) and 38 s (50 empty bands) on 4 vCPUs (AMD EPYC).", "Together these used 5.7 vCPU-minutes."]}}